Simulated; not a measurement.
{"formula": "RbGeBr2F", "space_group": "P2_1/m", "property": "Bader charges", "method": {"name": "r²SCAN+rVV10, with Bader's analysis of the density", "program": "our DFT code", "known_error": "In our tests on over 100 crystals, our DFT code's and VASP's mean charges of an element differed by 0.01 e in the median, and by about 0.3 e at most, in perchlorates, where our DFT code's match a calculation with all the electrons."}, "notes": ["A Bader charge is not an oxidation state: in a salt it's usually smaller, and in an alloy it also counts how the atoms share the space.", "Our own script averages the atoms' charges, and gives any maximum of the density on a bond between two like atoms of a non-metal or metalloid to those atoms.", "The remaining notes are on the crystal's structure and ground state.", "The gap of a halide in r²SCAN+rVV10 is typically 25 to 35% too narrow, by our tests."], "structure": {"cell": {"a": 5.444, "b": 8.041, "c": 8.003, "beta": 109.45}, "sites": [["Rb", "2e", 0.1575, 0.25, 0.3136], ["Ge", "2e", 0.5023, 0.25, 0.9335], ["Br", "4f", 0.3509, 0.0166, 0.7056], ["F", "2e", 0.1998, 0.25, 0.9793]], "relaxed_in": "r²SCAN+rVV10", "starting_structure": "a calculated one, made by putting other elements into a structure from the Materials Project or the Crystallography Open Database and relaxing it with the learned potential PET-OMat"}, "values": {"mean_charges_e": {"Rb": 0.87, "Ge": 1.16, "Br": -0.63, "F": -0.77}, "mean_basin_volumes_Å3": {"Rb": 28.1, "Ge": 22.2, "Br": 40.3, "F": 17.9}}, "ground_state": {"method": "r²SCAN+rVV10", "program": "our DFT code", "energy_above_hull_meV_per_atom": 80, "magnetic_order": "none"}, "notes_on_the_results": {"notes": ["The basins leave out 10% of the cell, where the density is under 0.001 electrons per bohr³."]}, "run_times": {"this_property": ["Our DFT code, r²SCAN+rVV10 single point with Bader charges (10 atoms, 120 k-points): 14 s on 16 vCPUs (Intel Xeon)."]}}